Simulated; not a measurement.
{"formula": "LuCu2O4", "space_group": "I4_1/a", "property": "band gap and magnetic moments under pressure", "method": {"name": "r²SCAN, from cells of slightly less and more volume with the shape and atoms relaxed, at 0 K", "program": "dft", "known_error": "In our tests of r²SCAN on nine mostly stiff crystals without moments, the gap's dE/d ln V was on average 1.0 eV from the measured one and its dE/dP 7 meV per GPa, though a soft crystal's error per GPa can be many times that, and those tests say nothing of a magnet's slopes."}, "notes": ["The remaining notes are on the crystal's structure and ground state.", "r²SCAN can choose the wrong magnetic order, or give one to a crystal that really has none."], "caution": "Some of these results are doubtful; see the notes after them.", "values": {"gap_slope_with_pressure_meV_per_GPa": -4.2, "gap_slope_with_log_volume_eV": 0.76, "least_direct_gap_slope_with_log_volume_eV": 0.65, "log_moment_slope_with_log_volume": 0.19, "hydrostatic_bulk_modulus_GPa": 180}, "structure": {"origin_choice": 2, "cell": {"a": 5.569, "c": 9.492}, "sites": [["Lu", "4a", 0, 0.25, 0.125], ["Cu", "8d", 0, 0, 0.5], ["O", "16f", 0.1486, 0.0455, 0.3224]], "relaxed_in": "r²SCAN", "starting_structure": "a calculated one from the Materials Project"}, "ground_state": {"method": "r²SCAN", "program": "dft", "energy_above_hull_meV_per_atom": 0, "band_gap_eV": 0.38, "magnetic_order": "antiferromagnetic"}, "notes_on_the_results": {"notes": ["With 1% less and more volume (steps of 0.01 in ln V), and the shape and atoms relaxed, in the same magnetic order, the pressure changes by +1.83 and −1.76 GPa, which is a bulk modulus of 180 GPa. Each 1% of volume changes a by 0.40% and c by 0.20%.", "The r²SCAN gap changes by −8 meV when squeezed and by +8 meV when stretched, so dE/d ln V is 0.76 eV and dE/dP is −4.2 meV per GPa.", "The least direct gap changes by −7 meV when squeezed and by +6 meV when stretched, so its dE/d ln V is 0.65 eV and its dE/dP is −3.6 meV per GPa.", "The integral of the spin density's size, which is 0.15 μB per atom, changes by −0.19% when squeezed and by +0.18% when stretched, so d ln m/d ln V is 0.19.", "A slope of under 1 eV in the volume is within the method's error, so even its sign is unsure.", "The remaining notes are on the crystal's structure and ground state.", "In its magnetic order, a distortion strains the crystal by up to 1.8% and shifts atoms by up to 0.05 Å, which is averaged out in the structure that is given.", "Without a U, the gap in r²SCAN of a compound with moments on an open d shell can be several times too narrow."]}, "run_times": {"this_property": ["r²SCAN relaxation in a fixed cell, 7 runs (14 atoms, 245 k-points, spin-polarised): from 23 s (1 step) to 61 s (4 steps) on 16 vCPUs (AMD EPYC), summing to 4.7 min.", "r²SCAN single point with band energies, 3 runs (14 atoms, 245 k-points, bands at 73 k-points, spin-polarised): 15 to 23 s each on 16 vCPUs (AMD EPYC), summing to 56 s.", "Together these used 89 vCPU-minutes."]}}